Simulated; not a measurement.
{"formula": "La6RuIr", "space_group": "R-3", "property": "Bader charges", "method": {"name": "r²SCAN, with Bader's analysis of the density", "program": "our DFT code", "known_error": "In our tests on over 100 crystals, our DFT code's and VASP's mean charges of an element differed by 0.01 e in the median, and by about 0.3 e at most, in perchlorates, where our DFT code's match a calculation with all the electrons."}, "notes": ["A Bader charge is not an oxidation state: in a salt it's usually smaller, and in an alloy it also counts how the atoms share the space.", "Our own script averages the atoms' charges, and gives any maximum of the density on a bond between two like atoms of a non-metal or metalloid to those atoms.", "Electrons between the atoms, as in an electride, count as an atom's unless the density has a maximum there.", "The values leave out spin–orbit coupling."], "values": {"mean_charges_e": {"La": 0.74, "Ru": -2.14, "Ir": -2.29}, "mean_basin_volumes_Å3": {"La": 35.1, "Ru": 34.8, "Ir": 37.0}}, "structure": {"cell": {"a": 6.96, "c": 20.196}, "sites": [["La", "18f", -0.0021, 0.329, 0.9176], ["Ru", "3a", 0, 0, 0], ["Ir", "3b", 0, 0, 0.5]], "relaxed_in": "r²SCAN", "starting_structure": "a calculated one from the Alexandria database"}, "ground_state": {"method": "r²SCAN", "program": "our DFT code", "energy_above_hull_meV_per_atom": 58, "magnetic_order": "none"}, "run_times": {"this_property": ["Our DFT code, r²SCAN single point with Bader charges (8 atoms, 7×7×7 k-mesh): 33 s on 4 vCPUs (AMD EPYC)."]}}